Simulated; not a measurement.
{"property": "adsorption energy", "adsorbate": "SiCl3", "adsorbate_name": "silicon trichloride", "adsorbate_formula": "Cl3Si", "surface": "α-cristobalite SiO₂(101) with 4.9 single silanols per nm²", "series": ["Adsorption of SiClx on α-cristobalite SiO₂(101) with 4.9 single silanols per nm², changing the number of Cl", "Adsorption of SiCl3 on the metals, nitrides and oxides that meet in selective deposition, changing the surface"], "definition": "The energy of the slab with one adsorbate, less those of the relaxed clean slab and the free adsorbate, so that a negative one means binding. It has no zero-point, thermal or spin–orbit term.", "method": "Plane-wave PAW DFT, with a dipole correction and Gaussian smearing of 0.01 eV, extrapolated to none. r²SCAN+rVV10 relaxed the slabs at a cutoff of 570 eV with the Γ point. rev-vdW-DF2, RPBE-D3, HSE06-D3 and ωB97M-V are self-consistent single points on those structures, at 510 eV (570 for ωB97M-V). D3 is the dftd3 library's, with zero damping for RPBE and Becke–Johnson damping for HSE06. The free adsorbate is in a box, at Γ. The DFT code's cutoffs are the middle of a smooth edge, and its single points have its search for lower electronic states. Its runs with the adsorbate are spin-polarised, with the total moment held.", "slab": "The slab was cut from the bulk crystal, with two sheets of tetrahedra. Its lowest layers are held at the bulk's places, and their cut bonds are capped with H. Its top was annealed with the learned potential PET-MAD-S 1.6, and r²SCAN+rVV10 then chose among several forms. Its cell has 64 O, 32 Si and 16 H, and one adsorbate on one side, which is 0.61 per nm².", "search": "The learned potential PET-MAD with D3 and another learned potential proposed poses from 208 starts and 48 further moves. DFT took a few steps in 11 trials, and went on to relax 5. The search was for the whole molecule, and didn't look for its reactions, whose products may lie much lower. Starts were put in contact, so a barrier may lie between the gas and a structure here.", "known_errors": "Against 14 measured energies of small molecules on hydroxylated silica, r²SCAN+rVV10 failed our check. It missed them by 0.51 eV on average (95% of their mean), mostly binding too strongly, and changes between like cases by 0.30 eV (326%). The other methods' errors in the energies were 83% in rev-vdW-DF2, 78% in RPBE-D3, 101% in HSE06-D3 and 93% in ωB97M-V. All but one of those cases set a powder against the best site of a small patch of glass, which has deep hollows and strained Si. They leave out additions across a Si–O bond, by a rule made after the first results. On quartz, the one crystal, r²SCAN+rVV10's error was 5%. None of those adsorbates had Cl or Si. In 76 adsorptions of molecules on silicon and, less often, its oxide and nitride, mostly weak ones, the mean differences from our values corrected to CCSD(T) were 8% (0.05 eV) for r²SCAN+rVV10, 10% for rev-vdW-DF2, 12% for ωB97M-V, 15% for RPBE-D3 and 17% for HSE06-D3. In 70 random cases, two searches that were at least as thorough as this one differed by over 0.05 eV in five (by up to 1.2 eV, or about 50%), and in a sixth only one of them found a minimum with the molecule whole. So a lower structure is missed in a few per cent or more. In 25 cases, 1.3 to 2 times the area moved the energy by 0.02 eV on average (1%), and 0.19 at most. In 27 cases on nine crystalline faces, a slab half as thick again moved it by 0.01 eV on average (1%) and 0.08 at most, but on rutile TiO₂(110) the thickness moved it by up to 0.3 eV (12%).", "adsorption_energy_eV": {"r²SCAN+rVV10": -0.48, "rev-vdW-DF2": -0.41, "RPBE-D3": -0.39, "HSE06-D3": -0.6, "ωB97M-V": -0.5}, "agreement": "The 5 functionals agree on the sign. They span 0.21 eV, or 44% of r²SCAN+rVV10's value.", "in_r²SCAN+rVV10": {"geometry": {"about": "A bond here is a distance within 0.4 Å of the sum of two covalent radii, or 0.3 Å with H.", "binding": "No atom of it is within bonding distance of the surface. It accepts 1 hydrogen bond.", "hydrogen_bonds_ang": [{"surface O–H···Cl": 2.5}], "height_of_its_lowest_Si_over_the_outermost_O_ang": 1.18, "its_most_changed_bonds_free_and_adsorbed_ang": {"Si–Cl": [[2.043, 2.076], [2.043, 2.056], [2.043, 2.039]]}, "largest_move_in_the_slab_but_for_H_ang": {"O": 0.42}, "shortest_distance_to_its_periodic_images_ang": 9.81}, "parts_of_the_energy_eV": {"straining_the_slab": 0.08, "straining_the_adsorbate": 0.02, "joining_the_two_in_those_shapes": -0.58}, "rVV10's_term_within_the_whole_eV": -0.26, "bader_charges_e": {"net_on_the_adsorbate's_atoms": 0.03, "at_its_closest_bonds_before_and_after": {"surface H (which had bonds to 1 O)": [0.62, 0.61], "adsorbate Cl (which had bonds to 1 Si)": [-0.75, -0.75]}}, "dipole_of_the_free_adsorbate_debye": 0.52, "shift_of_the_vacuum_level_on_adsorption_eV": 0.01, "moments_muB": {"free_adsorbate": 1.0, "clean_slab": 0.0, "slab_with_the_adsorbate": 1.0, "of_which_on_the_adsorbate_by_hirshfeld": 0.9}, "vibrations": {"about": "Harmonic and unscaled. The slab is fixed. Modes against the surface are rough, and those under 100 cm⁻¹ aren't listed.", "free_per_cm": [580, 578, 466, 238, 163, 163], "adsorbed_per_cm": [576, 539, 450, 234, 170, 165], "change_of_zero_point_energy_on_adsorption_eV": 0.01}, "other_relaxed_structures": [{"binding": "No atom of it is within bonding distance of the surface, and it has no ordinary hydrogen bond.", "energy_from_the_same_zero_eV": -0.46}], "structure": {"about": "In Å, from the slab's nearest atom, with z along the outward normal.", "cell_ang": [[12.857, 0.0, 0.0], [-2.052, 12.692, 0.0], [0.0, 0.0, 29.0]], "adsorbate": ["Si 1.47 -2.67 0.82", "Cl 1.78 -4.59 1.43", "Cl 2.60 -1.37 1.95", "Cl -0.51 -2.17 1.15"], "nearest_atoms_of_the_slab": ["H 0.00 0.00 0.00", "H 3.33 0.29 -0.05", "O 4.03 -2.74 -0.70", "O -0.06 -3.91 -1.75", "O 1.07 -1.55 -2.31", "O 0.38 0.49 -0.74", "H 4.90 -2.53 -0.32", "O 4.03 0.90 -0.28", "Si 0.96 -3.12 -2.72", "O 2.44 -3.74 -2.52"]}}, "orbital_levels_from_the_vacuum_eV": {"about": "A thin slab's edges differ from a thick crystal's, and may be those of either face. An empty level within 1.2 eV of the vacuum is left out.", "r²SCAN+rVV10": {"clean_slab_over_the_whole_zone": {"highest_filled": -8.31, "lowest_empty": -1.59}, "free_adsorbate": {"highest_filled": -6.26, "lowest_empty": -3.82}, "with_the_adsorbate_on_the_mesh": {"highest_filled": -6.27, "lowest_empty": -3.91, "shares_of_those_on_the_adsorbate": [0.88, 0.88]}}, "HSE06": {"clean_slab_over_the_whole_zone": {"highest_filled": -9.17, "lowest_empty": -1.4}, "free_adsorbate": {"highest_filled": -6.71, "lowest_empty": -3.85}, "with_the_adsorbate_on_the_mesh": {"highest_filled": -6.7, "lowest_empty": -3.87, "shares_of_those_on_the_adsorbate": [0.89, 0.88]}}}, "runs_below": "They are those on the slab with its adsorbate, and any that ran out of memory. The references' had like inputs, and are left out with their warnings. The first steps were stopped after six on purpose, which the DFT code can call a failure.", "run_times": ["relaxations with a learned potential, and not DFT (116 atoms): 16 s on one shared H100.", "search for poses with the learned potential PET-MAD-S 1.6.0 and D3 (116 atoms): 1,866 s on 16 vCPUs (AMD EPYC).", "r²SCAN+rVV10 first steps from several poses in the DFT code, 3 runs (116 atoms): 375 to 884 s each on 8 vCPUs (AMD EPYC).", "r²SCAN+rVV10 relaxation, 5 runs (116 atoms): 144 to 818 s each on 8 vCPUs (AMD EPYC, Intel Xeon).", "r²SCAN+rVV10 forces at displaced structures, for vibrations, in the DFT code (116 atoms): 2,160 s on 8 vCPUs (AMD EPYC).", "r²SCAN+rVV10 single point, 3 runs (116 atoms): 157 to 337 s each on 8 vCPUs (AMD EPYC).", "rev-vdW-DF2 and RPBE single points (116 atoms): 178 s on 8 vCPUs (AMD EPYC).", "HSE06 single point (116 atoms): 17 s on one H200.", "ωB97M-V single point (116 atoms): 46 s on one H200."]}